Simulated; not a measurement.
{"film": "amorphous In–Si–Zn oxide (In:Si:Zn = 3:1:2)", "defect": "an oxygen vacancy", "series": "Oxygen vacancies in amorphous In–Si–Zn oxide (In:Si:Zn = 3:1:2), from site to site", "method": "Plane-wave PAW DFT in our DFT code, at the one k-point (¼, ¼, ¼) and at the film's own fixed lattice. r²SCAN found the structures, with the middle of a smooth cutoff at 330 eV in the searches and then at 540 eV. HSE06, DD-PBE0 and HISS are single points at those structures, at 510 eV. DD-PBE0 has 1/ε∞ = 0.282 of exact exchange, by the film's calculated ε∞, and HISS is a double range-separated hybrid. An even number of electrons was relaxed without spin, and then tested for a lower magnetic state in r²SCAN, but in the hybrids only at saddles with a narrow gap. \"HSE06, relaxed\" is no single point, but has each structure converged again in HSE06. At each charge DFT relaxed starting structures about the site, and for a full shell that stayed there a learned potential proposed more. The lowest form at the site was taken, which needn't be the lowest in the cell. Where hops were searched, it then settled, step by step, into any lower minimum that it reaches with its electrons kept, either over less than 0.2 eV or, if that minimum is no hop away, by a way no higher than its lowest hop. Values are for the settled form unless they say otherwise. A vacancy lies at that O site of the perfect film which is left over when all O are matched to those by the least movement, so it can move while trapped electrons stay on some of the same metals. An ionised one often settles at another site, and its main level then includes that move. Annealing, which wasn't done, would let an ionised one find lower sites and the glass close up further about it, and so raise its levels. Where no other start held two electrons, some moved metals or an O by 1 to 3 Å to make room for them, and how fast such a form arises is unknown. A formation energy has the Fermi level at the conduction edge, counts O from ½O₂ and H from ½H₂ at rest, and has Kumagai and Oba's correction for a charge's images. A level (q/q′) is the Fermi level at which those charges tie. Levels are counted from the same method's conduction edge in the perfect cell, with its atoms at rest, so a negative one is in the gap and a positive one in the band. That edge is at Γ, from a 2×2×2 mesh. Electrons that spread over more than a quarter of the atoms are the band's, and give no value. Atoms' shares and charges, lengths and harmonic wavenumbers are r²SCAN's. A free energy adds the ideal gas and three modes for each atom that comes or goes, and no other change in the film's vibrations or edges. To see whether the glass itself had relaxed, each full shell's form was undone, with any missing O put back in the best of up to 25 holes. A form one hop away wasn't, and may include such a gain. It's the end of one of the lowest few hops, and others may end lower. A metal counts as bonded to O and to H within 2.65 and 2.45 Å for In, 2.15 and 1.95 Å for Si and 2.5 and 2.25 Å for Zn. A bond to O is broken or made if it passes that by 0.15 Å on both sides. Coordinates are in Å from the O, the vacant site, the H or the middle of two H.", "film's_making": "The film is modelled by 6 cubic and periodic cells of 145 atoms, with no surface and no hydrogen of their own. They're fully oxidised (In at +3, Si at +4, Zn at +2), so no cation dopes them, and they have no carriers. A learned potential cooled each from a melt, at 30 K/ps from 1,900 to 700 K, at no pressure. Its cations began mixed at random, and cells so small can't show whether they would separate. r²SCAN relaxed the cells to zero pressure, though a cube keeps a shear stress, mostly of 1 to 2 GPa, and aged them: it put a vacancy (neutral, and +2) or a proton at each O, or a hydride beside each metal atom, relaxed, undid that and relaxed again, and kept forms that were over 0.04 eV lower with no O–O or metal–metal bond. A wider search can still find lower ones. A sputtered or ALD film isn't made so, and its structure may differ.", "known_errors": "A random sample of defects was repeated, across some tens of amorphous oxides of In or Sn with various other cations. At the same structures, 34 r²SCAN levels differed in VASP by 0.03 eV, and 70 formation energies by 0.05 (root mean squares; 2 and 4% of the gap). From each method's conduction edge, 136 levels lay on average 0.53 eV higher in r²SCAN than in the RPA with G₀W₀'s edge, and 0.38 higher in HSE06 (20 and 14% of G₀W₀'s gap). DD-PBE0's and HISS's differed from the RPA's by 2 and 4% of it (root mean squares), though their gaps are 19 and 23% wider. None of those was a one-electron level, or that of a hydroxyl's own search. The following tests are of the same methods in amorphous In–Ga–Zn oxides, and not in this film. At 34 sites r²SCAN's search was repeated with twice the effort and another seed. Of their 60 forms, 49 kept their energy within 0.05 eV. Seven came out lower, by up to 0.4 eV (about 30% of r²SCAN's gap), and four higher, by up to 0.75. Forms in five compositions were relaxed again in cells eight times as large, in r²SCAN at the lower cutoff and with no new search. Some bare vacancies then gave their electrons to the band, and fell by 0.4 to 1.5 eV (30% of r²SCAN's gap or more), so the small cell can hold forms that a film wouldn't. They were all three neutral ones whose filled level lay within 0.3 eV of the conduction edge, three of 13 from there to 0.7, and seven of nine at +1 within 0.6, but none of 13 deeper forms. With electrons kept at the defect, 39 levels moved by 0.05 eV (root mean square; 4% of that gap), and 81 formation energies by 0.06, but 20 others, in which more than five atoms move over 0.5 Å, by 0.18 (15%). Where the ionised vacancy barely stays at its site, how far it settles depends on the search. ", "lab_check": "Nothing that this method gives for defects in this film has been checked against measurements. Against six measured amorphous oxides with Sn or Mg, HSE06's gaps were on average 31% too narrow, and HISS's and DD-PBE0's 12 and 15% off (root mean squares). What follows is of the same method in oxides of In, Ga and Zn alone. We found no measured thermodynamic level or formation energy of this defect in an amorphous film, so those and their trends with composition are unchecked. In crystalline ZnO, each method makes the vacancy deep, with no stable +1 charge, as is observed. Its filled level's depth there was 32% (1.0 eV) less than its absorption peak's energy in HSE06, which misses our bar of 0.8 eV, and 9 to 11% less in DD-PBE0 and HISS. With no bar set, 53 neutral vacancies' filled levels in amorphous InGaZnO₄ were compared with the mean optical depths of states in two sorts of transistor, which were put down to vacancies only by comparison with DFT. On average HSE06's were 17 and 31% too shallow, DD-PBE0's 36 and 13% too deep, and HISS's within 15%. HSE06's gap of amorphous InGaZnO₄ is 21% under measured ones, and DD-PBE0's and HISS's are 8 to 9% over.", "cell": {"atoms": "In30 Si10 Zn20 O85", "side_Å": 12.23, "film's_density_g/cm³": 5.81}, "site": "cell 5, site 71 (In2Zn), an O that was chosen at random, apart from its cell's others, but its defect then led to a lower form of the cell, in which it needn't be a typical one", "that_O_in_the_perfect_film": {"its_metals_(and_how_many_O_each_has)": "Zn at 1.88 Å (4 O), In at 2.06 Å (5 O), In at 2.09 Å (6 O)", "Bader_charge_e": -1.25, "electron's_potential_energy_over_the_mean_at_O_eV": 0.6, "atoms_within_3.5_Å_xyz": "O 0.00 0.00 0.00; Zn 0.11 1.24 -1.41; In -1.77 -0.91 0.51; In 1.26 0.12 1.66; O -0.43 -1.87 1.82; O 0.63 2.19 1.53; O 2.84 0.35 0.03; Zn 1.13 -2.69 0.96; O -2.92 0.45 -0.86; O -0.91 2.88 -1.21; O -2.10 -2.33 -0.98; O -1.03 0.68 -3.05; Zn -1.07 3.07 0.73; O 0.62 -1.46 -2.94; O 2.47 -2.27 -0.51; In -1.47 -1.37 -2.77; O 1.63 1.72 -2.55"}, "cell's_gap_eV": {"r²SCAN": 1.38, "HSE06": 2.44, "DD-PBE0": 3.45, "HISS": 3.33, "HSE06, relaxed": 2.5}, "calculated_static_permittivity_in_the_correction": 13.3, "charges": [{"charge": "+2", "starting_structures": "30, of which 5 went to another place or bonding", "has_settled_at_another_O_site": {"its_metals_(and_how_many_O_each_has)": "Zn at 2.00 Å (4 O), In at 2.16 Å (5 O), In at 2.25 Å (5 O), In at 2.34 Å (7 O)", "Bader_charge_e": -1.28, "electron's_potential_energy_over_the_mean_at_O_eV": 0.56}, "from_the_chosen_site_Å": 3.08, "film's_change": {"furthest_move": "O by 3.00 Å", "move_over_0.5_Å": "2 O", "bonds_broken": "4 In–O and 1 Zn–O", "bonds_made": "1 In–O and 2 Zn–O"}, "atoms_within_3.5_Å_xyz": "O -0.66 -0.89 1.40; Zn -1.58 -1.46 -0.28; In -0.78 1.09 1.89; O -1.11 2.08 0.09; In 1.30 -1.59 1.30; O 1.66 0.25 -1.94; In 0.45 1.98 -1.67; O -0.68 -1.64 -1.97; O 2.83 -0.33 0.92; In 1.46 -1.81 -2.00; O 1.00 -2.90 -0.23; Zn 3.02 0.82 -0.57; O 2.06 2.50 -0.36; Zn -2.74 1.51 -1.10; O -1.45 1.53 -2.58; O -2.98 -0.51 -1.43; Zn -1.45 -0.32 -3.07", "formation_energy_eV": {"r²SCAN": 2.58, "HSE06": 2.64, "DD-PBE0": 3.53, "HISS": 3.61, "HSE06, relaxed": 2.67}, "of_which_the_images'_correction_in_r²SCAN_eV": 0.46, "formation_energy_at_the_chosen_site,_before_it_settles_eV": {"r²SCAN": 2.92, "HSE06": 3.15, "DD-PBE0": 4.08, "HISS": 4.33, "HSE06, relaxed": 3.21}}, {"charge": "+1", "starting_structures": "3, of which 1 gave electrons to the conduction band", "trapped_electrons": {"of_the_highest_filled_level": "In with 4 O has 18% (and gains 0.35 e), Zn with 3 O has 12% (and gains 0.15 e)", "closest_of_those_metals": "In–Zn at 3.38 Å, against 3.44 in the perfect film"}, "film's_change": {"furthest_move": "O by 0.36 Å"}, "trapped_electrons'_Kohn–Sham_level_eV": {"r²SCAN": -0.44, "HSE06": -0.84, "DD-PBE0": -1.68, "HISS": -1.22, "HSE06, relaxed": -0.89}, "formation_energy_eV": {"r²SCAN": 3.55, "HSE06": 3.62, "DD-PBE0": 4.14, "HISS": 4.51, "HSE06, relaxed": 3.66}, "of_which_the_images'_correction_in_r²SCAN_eV": 0.15}, {"charge": "0", "starting_structures": "35, of which 1 went to another place or bonding and 9 gave electrons to the conduction band", "trapped_electrons": {"of_the_highest_filled_level": "In with 4 O has 19% (and gains 0.65 e), Zn with 3 O has 14% (and gains 0.31 e)", "closest_of_those_metals": "In–Zn at 2.86 Å, against 3.44 in the perfect film"}, "film's_change": {"furthest_move": "In by 0.43 Å"}, "atoms_within_3.5_Å_xyz": "In -1.56 -0.60 0.31; Zn 0.00 1.15 -1.33; In 1.23 0.02 1.82; O -0.27 -1.71 1.71; O 0.60 2.07 1.51; O 2.69 0.29 0.06; Zn 1.24 -2.75 0.98; O -2.12 -2.20 -0.96; O -3.03 0.56 -0.98; O -0.93 2.86 -1.20; O -1.03 0.66 -3.04; O 0.60 -1.49 -2.90; Zn -1.11 3.08 0.73; O 1.56 1.69 -2.48; O 2.47 -2.31 -0.55; In -1.50 -1.39 -2.83", "trapped_electrons'_Kohn–Sham_level_eV": {"r²SCAN": -0.51, "HSE06": -0.99, "DD-PBE0": -1.85, "HISS": -1.39, "HSE06, relaxed": -1.1}, "formation_energy_eV": {"r²SCAN": 3.35, "HSE06": 3.2, "DD-PBE0": 3.3, "HISS": 3.77, "HSE06, relaxed": 3.19}}], "level_(+2/0)_from_the_conduction_edge_eV": {"r²SCAN": 0.39, "HSE06": 0.28, "DD-PBE0": -0.12, "HISS": 0.08, "HSE06, relaxed": 0.26}, "stable_charge_at_the_conduction_edge,_before_any_hop": {"r²SCAN": "+2", "HSE06": "+2", "DD-PBE0": "0", "HISS": "+2", "HSE06, relaxed": "+2"}, "those_methods_agree_on_it": false, "levels_with_every_charge_at_the_chosen_site_eV": {"(+2/0)": {"r²SCAN": 0.22, "HSE06": 0.03, "DD-PBE0": -0.39, "HISS": -0.28, "HSE06, relaxed": -0.01}, "(+2/+1)": {"r²SCAN": 0.63, "HSE06": 0.47, "DD-PBE0": 0.06, "HISS": 0.18, "HSE06, relaxed": 0.45}, "(+1/0)": {"r²SCAN": -0.2, "HSE06": -0.42, "DD-PBE0": -0.84, "HISS": -0.74, "HSE06, relaxed": -0.46}}, "correlation_energy_U_there,_the_second_electron's_level_less_the_first's_eV": {"r²SCAN": -0.83, "HSE06": -0.89, "DD-PBE0": -0.9, "HISS": -0.92, "HSE06, relaxed": -0.91}, "notes": ["Adding this defect and undoing it lowered the cell by 0.59 eV in r²SCAN, so the search began again from the lower cell, in which the chosen O may have moved, and all values are counted from that.", "At charge +1, in r²SCAN, the highest filled level lies over the conduction edge or within 0.6 eV of it, so in a larger cell the band may take its electrons."], "note_on_the_runs": "A run of rough relaxations has up to four, with the time of all and the steps of the longest.", "run_times": ["rough r²SCAN relaxations of a search, in our DFT code, 68 runs (144 to 145 atoms): 49 to 1,550 s each on 4 vCPUs (AMD EPYC, AMD EPYC 9755, Intel Xeon).", "relaxations with a learned potential, and not DFT, 4 runs (144 atoms): 7 to 9 s each on one shared H100.", "r²SCAN relaxation and single point, in our DFT code, 6 runs (144 to 145 atoms): 130 to 274 s each on 8 vCPUs (AMD EPYC, AMD EPYC 9755).", "single points in HSE06, DD-PBE0, HISS, with the search for lower states, in our DFT code, 5 runs (144 to 145 atoms): 34 to 130 s each on one H100.", "HSE06 relaxation and single point, in our DFT code, 5 runs (144 to 145 atoms): 20 to 75 s each on one H100.", "the molecule O₂ in each method, in our DFT code (2 atoms): 42 s on one H200.", "r²SCAN force constants by finite differences, in our DFT code (145 atoms): 188 s on 8 vCPUs (AMD EPYC 9755).", "single points in r²SCAN, HSE06, DD-PBE0, HISS, with the search for lower states, in our DFT code (145 atoms): 92 s on one H100.", "single points in HSE06, with the search for lower states, in our DFT code (145 atoms): 32 s on one H100."]}